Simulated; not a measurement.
{"formula": "MnSbO4", "space_group": "Cm", "property": "Bader charges", "method": {"name": "r²SCAN+U (U = 1.7 eV on Mn), with Bader's analysis of the density", "program": "our DFT code", "known_error": "In our tests on over 100 crystals, our DFT code's and VASP's mean charges of an element differed by 0.01 e in the median, and by about 0.3 e at most, in perchlorates, where our DFT code's match a calculation with all the electrons."}, "notes": ["Sites are numbered by element in the order of the structure's list, and are given only where an element's atoms differ by 0.05 e or more.", "A Bader charge is not an oxidation state: in a salt it's usually smaller, and in an alloy it also counts how the atoms share the space.", "Our own script averages the atoms' charges, and gives any maximum of the density on a bond between two like atoms of a non-metal or metalloid to those atoms.", "Electrons between the atoms, as in an electride, count as an atom's unless the density has a maximum there.", "The values leave out spin–orbit coupling.", "The remaining notes are on the crystal's structure and ground state.", "r²SCAN+U can choose the wrong magnetic order, or give one to a crystal that really has none."], "caution": "The crystal's structure or ground state is in some doubt; see the notes after the results.", "values": {"mean_charges_e": {"Mn": 1.85, "Sb": 3.11, "O": -1.24}, "charges_of_unlike_sites_e": {"Mn1": 1.82, "Mn2": 1.85, "Mn3": 1.79, "Mn4": 1.95, "O1": -1.2, "O2": -1.28, "O3": -1.21, "O4": -1.31, "O5": -1.15, "O6": -1.32, "O7": -1.21, "O8": -1.31, "O9": -1.19, "O10": -1.3, "O11": -1.2, "O12": -1.23, "O13": -1.22, "O14": -1.25, "O15": -1.18, "O16": -1.29}, "mean_basin_volumes_Å3": {"Mn": 8.2, "Sb": 9.1, "O": 14.2}}, "structure": {"cell": {"a": 15.248, "b": 3.899, "c": 10.461, "beta": 107.55}, "sites": [["Mn", "2a", 0, 0, 0], ["Mn", "2a", 0.2464, 0, 0.2657], ["Mn", "2a", 0.4946, 0, 0.4964], ["Mn", "2a", 0.7442, 0, 0.7642], ["Sb", "2a", 0.0597, 0, 0.3159], ["Sb", "2a", 0.3067, 0, 0.577], ["Sb", "2a", 0.5577, 0, 0.8135], ["Sb", "2a", 0.8117, 0, 0.0702], ["O", "2a", 0.0035, 0, 0.4634], ["O", "2a", 0.0503, 0, 0.8446], ["O", "2a", 0.1172, 0, 0.1728], ["O", "2a", 0.1903, 0, 0.4278], ["O", "2a", 0.2555, 0, 0.73], ["O", "2a", 0.3032, 0, 0.0916], ["O", "2a", 0.3533, 0, 0.4219], ["O", "2a", 0.441, 0, 0.6678], ["O", "2a", 0.511, 0, 0.9697], ["O", "2a", 0.5492, 0, 0.341], ["O", "2a", 0.6119, 0, 0.6674], ["O", "2a", 0.6935, 0, 0.9122], ["O", "2a", 0.7625, 0, 0.2219], ["O", "2a", 0.7963, 0, 0.6125], ["O", "2a", 0.8552, 0, 0.9102], ["O", "2a", 0.9472, 0, 0.1588]], "relaxed_in": "r²SCAN+U (U = 1.7 eV on Mn)", "starting_structure": "a calculated one from the Materials Project"}, "ground_state": {"method": "r²SCAN+U", "program": "our DFT code", "energy_above_hull_meV_per_atom": 98, "magnetic_order": "ferromagnetic", "kind_of_order_is_decided_in_this_method": false}, "notes_on_the_results": {"notes": ["The remaining notes are on the crystal's structure and ground state.", "The crystal lies 98 meV per atom above another structure of this formula, one built by analogy with a form of CrSbO₄, in space group Cmmm.", "The magnetic order is undecided, since the lowest states are too close to rank with confidence.", "The crystal comes out as a metal with its U, which suits insulators: a U favours moments, and an order of charges or orbitals that would open a gap can be missed."]}, "run_times": {"this_property": ["Our DFT code, r²SCAN+U single point with Bader charges (24 atoms, 392 k-points, spin-polarised): 5.0 min on 16 vCPUs (Intel Xeon)."]}}